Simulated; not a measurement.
{"formula": "PdReCl6", "space_group": "C2/m", "property": "band gap", "method": {"name": "HSE06, without phonons or spin–orbit coupling", "program": "dft", "known_error": "In our one test on a magnet of a 4d or 5d metal HSE06's gap was about 2 eV wider than the measured one, and in 44 magnetic insulators of 3d metals it missed by 0.7 eV on average."}, "notes": ["Whether the gap is direct is judged in the zone of the magnetic cell, which is twice as large as the crystal's primitive cell and folds its bands.", "Spin–orbit coupling, which is left out, may change this gap.", "The remaining notes are on the crystal's structure and ground state.", "The magnetic orders were compared without spin–orbit coupling, which is strong on Re, and can change which is lowest.", "r²SCAN+rVV10 can choose the wrong magnetic order, or give one to a crystal that really has none."], "caution": "The crystal's structure or ground state is in some doubt; see the notes after the results.", "structure": {"cell": {"a": 6.394, "b": 10.206, "c": 6.836, "beta": 121.71}, "sites": [["Pd", "2a", 0, 0, 0], ["Re", "2c", 0, 0, 0.5], ["Cl", "4i", 0.4252, 0, 0.7141], ["Cl", "8j", 0.0057, 0.1595, 0.2458]], "relaxed_in": "r²SCAN+rVV10", "starting_structure": "a calculated one from the Alexandria database"}, "values": {"band_gap_eV": 1.71, "gap_type": "indirect", "least_direct_gap_eV": 1.93, "band_gap_with_spin_orbit_eV": null}, "ground_state": {"method": "r²SCAN+rVV10", "program": "dft", "energy_above_hull_meV_per_atom": 43, "band_gap_eV": 0.53, "band_gap_with_spin_orbit_eV": 0.53, "magnetic_order": "antiferromagnetic"}, "notes_on_the_results": {"notes": ["HSE06 with spin–orbit coupling isn't set up here for magnets. The change that the coupling makes in r²SCAN+rVV10 would leave a gap of 1.71 eV, but what it does to this partly filled shell there needn't hold in HSE06.", "The remaining notes are on the crystal's structure and ground state.", "The crystal's relaxation moved far from the starting structure."]}, "run_times": {"this_property": ["HSE06 single point with band energies (16 atoms, 18 k-points, bands at 9 k-points, spin-polarised): 21 s on 16 vCPUs (AMD EPYC)."]}}